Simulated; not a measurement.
{"formula": "Ba2Au4Ga3Si", "space_group": "P-4m2", "property": "relaxed structure and formation energy", "method": {"name": "r²SCAN", "program": "our DFT code", "known_error": "On alloys and other crystals with few anions or none in our tests, it missed measured formation enthalpies by 0.05 eV per atom and volumes by 1.5% on average. Its competing phases and elements may have used any of our builds. Put on one zero, their energies agreed within 0.13 meV per atom in nine of ten, but about one magnetic run in fifty ended in another state."}, "notes": ["A learned potential took the relaxation's first steps, and DFT finished it. No distortion of lower symmetry was looked for, except any that an order of spins or orbitals brings, so the crystal may be unstable against one.", "The values with spin–orbit coupling rest on a further run, with no atom moved. All the others leave it out. In our tests on six compounds, our DFT code and VASP differed by 0.01 eV per atom on average in the coupling's effect on the formation energy.", "The hull is built from a list of measured and predicted phases of these elements, in the same method. Most of those were relaxed by a learned potential and then loosely by DFT, which in a few left the potential's cell as it was.", "In our tests the cohesive energies of 22 transition metals missed by 0.4 eV per atom on average, and a compound carries its elements' errors in proportion.", "The states at the Fermi level are averaged over about 0.1 eV.", "A label such as Au1 counts that element's sites, in the structure's order.", "The formation energy is relative to bcc Ba, fcc Au, α-Ga and diamond Si.", "Our list of phases has no other structure of this formula, so none was compared."], "values": {"formation_energy_eV_per_atom": -0.58, "energy_above_hull_meV_per_atom": 23, "cohesive_energy_eV_per_atom": 3.68, "band_gap_eV": 0.0, "states_at_fermi_level_per_eV_per_atom": 0.55, "unenhanced_sommerfeld_coefficient_mJ_per_K2_per_mol_of_atoms": 1.3, "density_g_per_cm3": 9.59, "volume_Å3_per_atom": 22.52, "magnetic_order": "none", "formation_energy_with_spin_orbit_eV_per_atom": -0.597, "band_gap_with_spin_orbit_eV": 0.0, "states_at_fermi_level_with_spin_orbit_per_eV_per_atom": 0.55, "dimensions_of_bonding": 3, "is_polar": false, "nearest_neighbours_Å": {"Au–Ga": 2.63, "Au–Si": 2.63, "Ba–Ga": 3.46}, "neighbours": {"Ba": "6 Ga (2 at 3.46 and 4 at 3.57 Å), 2 Si at 3.46 Å and 8 Au (4 at 3.53 and 4 at 3.54 Å)", "Au1 and Au2": "4 Ga at 2.64 Å, 4 Au at 3.29 Å and 4 Ba at 3.53 Å", "Au3": "3 Ga (2 at 2.63 and 1 at 2.72 Å), 2 Si at 2.63 Å and 4 Ba at 3.54 Å", "Ga1": "4 Au at 2.63 Å, 4 Si at 3.29 Å and 4 Ba at 3.46 Å", "Ga2": "5 Au (4 at 2.64 and 1 at 2.72 Å) and 4 Ba at 3.57 Å", "Si": "4 Au at 2.63 Å, 4 Ga at 3.29 Å and 4 Ba at 3.46 Å"}, "lowest_mixture_of_other_formulas": [{"formula": "BaAuGa3", "space_group": "Cmcm", "share_of_atoms": 0.5, "formation_energy_eV_per_atom": -0.594, "structure_is_by_analogy": true}, {"formula": "BaAu3Si", "space_group": "P4/nmm", "share_of_atoms": 0.5, "formation_energy_eV_per_atom": -0.612, "structure_is_from": "OQMD"}], "energy_above_that_mixture_meV_per_atom": 23}, "structure": {"cell": {"a": 4.646, "c": 10.431}, "sites": [["Ba", "2g", 0, 0.5, 0.2546], ["Au", "1a", 0, 0, 0], ["Au", "1b", 0.5, 0.5, 0], ["Au", "2g", 0, 0.5, 0.6179], ["Ga", "1c", 0.5, 0.5, 0.5], ["Ga", "2g", 0, 0.5, 0.8788], ["Si", "1d", 0, 0, 0.5]], "relaxed_in": "r²SCAN", "before_relaxation": {"source": "a calculated one from the Alexandria database", "space_group": "P-4m2", "cell": {"a": 4.69, "c": 10.556}, "sites": [["Ba", "2g", 0, 0.5, 0.2542], ["Au", "1a", 0, 0, 0], ["Au", "1b", 0.5, 0.5, 0], ["Au", "2g", 0, 0.5, 0.6193], ["Ga", "1c", 0.5, 0.5, 0.5], ["Ga", "2g", 0, 0.5, 0.878], ["Si", "1d", 0, 0, 0.5]]}}, "notes_on_the_results": {"notes": ["No lower state came from starting with parallel or opposed spins."]}, "run_times": {"relaxation_and_ground_state": ["The learned potential PET-MAD, first guess at the structure, which DFT may not use (10 atoms): 12 s on 4 vCPUs (AMD EPYC).", "Our DFT code, r²SCAN single point, 10 runs: from 15 s (10 atoms, 144 k-points, light settings) to 53 s (20 atoms, 72 k-points, spin-polarised, light settings) on 4 vCPUs (AMD EPYC), summing to 5.0 min.", "Our DFT code, r²SCAN single point (20 atoms, 72 k-points, spin-polarised, light settings): 33 s on 16 vCPUs (AMD EPYC).", "Our DFT code, r²SCAN relaxation, 2 runs (10 atoms): 12 s (192 k-points, 6 steps) and 21 s (384 k-points, 5 steps) on 16 vCPUs (AMD EPYC).", "Our DFT code, r²SCAN single point with band energies (10 atoms, 196 k-points, bands at 121 k-points): 21 s on 16 vCPUs (AMD EPYC).", "Our DFT code, r²SCAN single point with density of states (10 atoms, 147 k-points, 1,176-point k-mesh for the density of states): 18 s on 16 vCPUs (AMD EPYC).", "Our DFT code, r²SCAN+SOC single point with density of states (10 atoms, 147 k-points, 1,176-point k-mesh for the density of states): 53 s on 16 vCPUs (AMD EPYC).", "Together these used 63 vCPU-minutes."]}}